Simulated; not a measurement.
{"formula": "Ni5Sb", "space_group": "Cmme", "property": "magnetic ground state among collinear orders", "method": {"name": "r²SCAN", "program": "dft", "known_error": "On metals of V to Ni other than oxides and halides in our tests, it told rightly whether a magnet has a net moment or is an antiferromagnet in 82 of 96, made strong magnets' net moments 14% too large on average, and gave moments to 13 of 22 that have no magnetic order. Its competing phases and elements may have used any of our builds. Put on one zero, their energies agreed within 0.13 meV per atom in nine of ten, but about one magnetic run in fifty ended in another state."}, "notes": ["The moments are spins alone, and a site's is that within a sphere whose radius is about 0.4 of its atom's shortest bond.", "A label such as Ni2 counts that element's sites, in the structure's order.", "The values with spin–orbit coupling rest on a further run, with no atom moved and the spins started along c. All the others leave it out.", "Plain r²SCAN's moments in the antiferromagnetic metals that we tested were about right where the measured ones are large, but 1 to 2 μB too high where those are about 2 μB or less. Plain r²SCAN also gives moments, small or large, to many metals that have no magnetic order."], "caution": "Some of these results are doubtful; see the notes after them.", "structure": {"cell": {"a": 5.132, "b": 7.117, "c": 7.81}, "sites": [["Ni", "4a", 0.25, 0, 0], ["Ni", "4g", 0, 0.25, 0.181], ["Ni", "4g", 0, 0.25, 0.4948], ["Ni", "8l", 0.25, 0, 0.3447], ["Sb", "4g", 0, 0.25, 0.83]], "relaxed_in": "r²SCAN", "starting_structure": "a calculated one from the Alexandria database"}, "values": {"magnetic_order": "antiferromagnetic", "kind_of_order_is_decided_in_this_method": false, "net_moment_μB_per_formula_unit": 0.0, "site_moments_μB": {"Ni2": [0.29, -0.29], "Ni3": [0.57, -0.57], "Ni4": [0.45, -0.45]}, "with_spin_orbit": {"sizes_of_spin_moments_μB": {"Ni": {"from": 0.0, "to": 0.57}}}, "without_it_on_the_same_k_points": {"sizes_of_spin_moments_μB": {"Ni": {"from": 0.0, "to": 0.57}}}, "list_of_orders": [{"order": "the ground state's order (spins opposed in none of the Ni4–Ni4 pairs at 2.42 Å, none of the Ni3–Ni3 pairs at 3.57 Å and all of the Ni2–Ni2 pairs at 3.81 Å)", "energy_meV_per_magnetic_atom": -1.0}, {"order": "parallel spins", "energy_meV_per_magnetic_atom": 0}, {"order": "spins opposed in all of the Ni3–Ni3 pairs at 3.57 Å (0.5 μB on only 1/4 of the Ni)", "energy_meV_per_magnetic_atom": 5.7}, {"order": "spins opposed in all of the Ni4–Ni4 pairs at 2.42 Å, all of the Ni3–Ni3 pairs at 3.57 Å and all of the Ni2–Ni2 pairs at 3.81 Å (0.3 μB on Ni)", "energy_meV_per_magnetic_atom": 5.9}]}, "ground_state": {"method": "r²SCAN", "program": "dft", "energy_above_hull_meV_per_atom": 54}, "notes_on_the_results": {"notes": ["By their coarse meshes of k-points, the list's energies can be several meV off.", "The magnetic order is undecided, since the lowest states are too close to rank with confidence. One of them has a net moment of 1.4 μB per formula unit, and the values are for another. Spins are parallel out to 3.60 Å, and opposed in all of the Ni2–Ni2 pairs at 3.82 Å and in none of the Ni2–Ni4 pairs at 4.31 Å. DFT often gives a metal weak moments that the real one lacks, so this one's may not be real.", "This is the lowest state found from 35 collinear starts. The list's distances and energies, per magnetic atom, are from rougher runs with fewer k-points, on the structure relaxed from parallel spins. With the two compared states relaxed and with the full k-points, this state lies 1.4 meV per magnetic atom below parallel spins. The list leaves out further states, from +6.7 up. The atoms that count as magnetic here are 4/5 of the Ni."]}}